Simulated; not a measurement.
{"material": "Ag(111) on V₂C(110) (ζ-Fe₂N structure)", "family": "metal films on conducting carbides and nitrides", "design": {"metal": "Ag(111)", "substrate": "V2C(110)"}, "interface": "Ag(111) on V₂C(110) (ζ-Fe₂N structure)", "metal_structure": "fcc", "model": "A clean film on a clean face, at 0 K. It is strained to a common cell with at least six of its atoms to a layer, and never to a smaller one or a multiple of that, even where the two lattices match, so it usually meets the face at many different sites. The work of adhesion is the work to part them, or twice the metal's surface energy if that is less. The contact angle follows from it by the Young–Dupré equation.", "method": "r²SCAN+rVV10 with PAW at 450 eV, in the DFT code. The learned potential PET-MAD searched for the face's reconstruction and the film's placing, and DFT relaxed the lowest that it found, with the ceramic's lower half held and the film's outer layers rigid. There is no dipole correction. Each material's crystal and surface energy, and an insulator's band edges, were calculated once beforehand, and aren't among this design's timed runs.", "check_against_measurements": {"summary": "The work of adhesion was compared with published wetting, mostly read at second hand (Samsonov 1980, Xiao 1996, Nicholas 1998, Frage 2002, and others). Nearly all is of liquid drops, whose works were divided by 0.78, the median ratio of the liquids' measured tensions to the calculated surface energies. Only six pairs on these crystals were scored, too few for a verdict. Changes between Ag, Cu, Co and Ni on TiN were 0.89 J/m² off, against 1.68 for predicting none. The one change of substrate was 2.7 J/m² off, against a single doubtful angle for Co on ZrN, so the least change is supported only for a change of metal. On TiN and TiC, Ag, Cu, Co and Sn came out 0.5 to 1.2 J/m² too high. Pairs that reacted in the laboratory or were disputed were left out, though some are allowed here, such as Co on TiC. The angle was not scored, and the height is unchecked. Those six are all on the rock salt structure. Two that were found later, Cu on Mo₂C and Ag on Ti₂SnC, were missed by 0.1 and 0.2 J/m². The second was calculated to wet fully, so its value is just twice silver's surface energy. The other structures are unchecked, as are films of Sb, Bi and compounds.", "properties": {"work of adhesion": {"bar": "missed, with an error in a change of 1.30 J/m² where at most 0.45 was allowed, on 4 independent changes where 8 were needed", "least_change_taken_as_resolved": "1.5 J/m²"}}}, "work_of_adhesion_J_per_m2": 2.46, "work_to_part_J_per_m2": 2.46, "work_to_part_before_sides_relax_J_per_m2": 2.77, "work_to_part_by_PET_MAD_J_per_m2": 1.96, "given_back_as_sides_relax_J_per_m2": {"film": 0.18, "ceramic": 0.13}, "contact_angle_degrees": 10, "metal_surface_energy_J_per_m2": 1.24, "ceramic_surface_energy_mean_of_both_faces_J_per_m2": 3.64, "first_layer_above_highest_ceramic_atom_angstrom": 2.03, "first_layer_to_nearest_ceramic_atom": {"Ag–V": {"least_angstrom": 2.53, "mean_angstrom": 2.7, "film_atoms": 10, "film_atoms_near_the_least": 9, "near_means_within_angstrom": 0.35}, "Ag–C": {"least_angstrom": 2.44, "mean_angstrom": 3.28, "film_atoms": 10, "film_atoms_near_the_least": 3, "near_means_within_angstrom": 0.35}}, "in_the_top_angstrom_of_a_cell_of_the_bare_face": "4 V and 2 C", "area_angstrom2": 72.8, "film_principal_strains": [0.0113, 0.0005], "angle_as_laid_between_film_shortest_in_plane_bond_and_face_shortest_repeat_degrees": 30.3, "k_mesh": [5, 2, 1], "crystals": ["V₂C is indexed in Pbcn, with a = 4.503 Å, b = 5.727 Å, c = 4.994 Å, as DFT relaxed it. It started from the Crystallography Open Database's entry 1533881, which PET-MAD relaxed first."], "structure_relaxed_by_PET_MAD": {"cell_angstrom": [[0.0, 4.994, 0.0], [-14.571, 0.0, 0.0], [0.0, 0.0, 29.718]], "elements": ["V", "V", "V", "V", "V", "V", "V", "V", "C", "C", "C", "C", "C", "C", "C", "C", "V", "V", "V", "V", "V", "V", "V", "V", "V", "V", "V", "V", "V", "V", "V", "V", "C", "C", "C", "C", "C", "C", "C", "C", "V", "V", "V", "V", "V", "V", "V", "V", "V", "V", "V", "V", "V", "V", "V", "V", "C", "C", "C", "C", "C", "C", "C", "C", "V", "V", "V", "V", "V", "V", "V", "V", "Ag", "Ag", "Ag", "Ag", "Ag", "Ag", "Ag", "Ag", "Ag", "Ag", "Ag", "Ag", "Ag", "Ag", "Ag", "Ag", "Ag", "Ag", "Ag", "Ag", "Ag", "Ag", "Ag", "Ag", "Ag", "Ag", "Ag", "Ag", "Ag", "Ag", "Ag", "Ag", "Ag", "Ag", "Ag", "Ag", "Ag", "Ag", "Ag", "Ag"], "positions_angstrom": [[-3.346, 2.138, 5.5], [-10.632, 2.138, 5.5], [-6.988, 0.359, 5.5], [-14.273, 0.359, 5.5], [-4.463, 4.532, 6.363], [-11.749, 4.532, 6.363], [-0.82, 2.958, 6.362], [-8.106, 2.958, 6.362], [-6.268, 3.677, 5.989], [-13.554, 3.677, 5.989], [-2.626, 3.813, 5.989], [-9.911, 3.813, 5.989], [-0.141, 1.249, 7.144], [-7.427, 1.249, 7.144], [-3.784, 1.248, 7.144], [-11.07, 1.248, 7.144], [-1.968, 0.386, 7.074], [-9.254, 0.386, 7.074], [-5.611, 2.11, 7.074], [-12.897, 2.11, 7.074], [-3.015, 2.918, 7.968], [-10.301, 2.918, 7.968], [-6.658, 4.572, 7.967], [-13.944, 4.572, 7.967], [-0.512, 2.115, 8.883], [-7.798, 2.115, 8.883], [-4.155, 0.382, 8.883], [-11.441, 0.382, 8.883], [-1.57, 4.615, 9.702], [-8.856, 4.615, 9.702], [-5.213, 2.876, 9.702], [-12.499, 2.876, 9.702], [-7.048, 3.746, 9.756], [-14.334, 3.746, 9.756], [-3.406, 3.746, 9.756], [-10.691, 3.746, 9.756], [-0.908, 1.25, 10.656], [-8.197, 1.242, 10.653], [-4.552, 1.25, 10.655], [-11.841, 1.251, 10.654], [-6.381, 0.372, 10.689], [-13.669, 0.377, 10.683], [-2.737, 2.122, 10.686], [-10.027, 2.12, 10.684], [-3.797, 4.614, 11.543], [-11.083, 4.618, 11.54], [-0.15, 2.883, 11.553], [-7.445, 2.869, 11.539], [-4.991, 2.094, 12.426], [-12.29, 2.112, 12.421], [-1.339, 0.402, 12.43], [-8.646, 0.387, 12.422], [-6.053, 4.592, 13.328], [-13.331, 4.626, 13.359], [-2.398, 2.898, 13.335], [-9.699, 2.868, 13.336], [-4.233, 3.742, 13.304], [-11.519, 3.759, 13.293], [-0.584, 3.752, 13.322], [-7.881, 3.728, 13.294], [-5.438, 1.194, 14.298], [-12.687, 1.238, 14.29], [-1.786, 1.299, 14.289], [-9.065, 1.27, 14.304], [-3.583, 0.412, 14.209], [-10.858, 0.396, 14.265], [-7.232, 2.075, 14.237], [-14.5, 2.112, 14.285], [-1.027, 4.702, 14.962], [-8.342, 4.622, 14.933], [-4.698, 2.814, 14.943], [-11.904, 2.834, 14.939], [-7.345, 8.529, 17.123], [-6.056, 6.042, 16.867], [-10.363, 8.794, 16.992], [-9.008, 6.292, 17.014], [-13.486, 8.688, 16.96], [-11.899, 6.15, 17.106], [-16.324, 8.592, 17.234], [-14.796, 6.2, 17.162], [-19.102, 8.681, 17.362], [-17.718, 6.132, 17.025], [-7.505, 5.361, 19.372], [-6.062, 7.823, 19.545], [-10.396, 5.375, 19.471], [-8.969, 7.868, 19.459], [-13.31, 5.347, 19.482], [-11.864, 7.877, 19.396], [-16.243, 5.35, 19.492], [-14.749, 7.856, 19.518], [-19.18, 5.392, 19.522], [-17.671, 7.813, 19.579], [-7.494, 7.027, 21.865], [-6.037, 4.53, 21.865], [-10.408, 7.027, 21.865], [-8.951, 4.53, 21.865], [-13.322, 7.027, 21.865], [-11.865, 4.53, 21.865], [-16.237, 7.027, 21.865], [-14.78, 4.53, 21.865], [-19.151, 7.027, 21.865], [-17.694, 4.53, 21.865], [-7.494, 8.692, 24.218], [-6.037, 6.195, 24.218], [-10.408, 8.692, 24.218], [-8.951, 6.195, 24.218], [-13.322, 8.692, 24.218], [-11.865, 6.195, 24.218], [-16.237, 8.692, 24.218], [-14.78, 6.195, 24.218], [-19.151, 8.692, 24.218], [-17.694, 6.195, 24.218]]}, "structure_relaxed_by_DFT": {"cell_angstrom": [[0.0, 4.994, 0.0], [-14.571, 0.0, 0.0], [0.0, 0.0, 29.718]], "elements": ["V", "V", "V", "V", "V", "V", "V", "V", "C", "C", "C", "C", "C", "C", "C", "C", "V", "V", "V", "V", "V", "V", "V", "V", "V", "V", "V", "V", "V", "V", "V", "V", "C", "C", "C", "C", "C", "C", "C", "C", "V", "V", "V", "V", "V", "V", "V", "V", "V", "V", "V", "V", "V", "V", "V", "V", "C", "C", "C", "C", "C", "C", "C", "C", "V", "V", "V", "V", "V", "V", "V", "V", "Ag", "Ag", "Ag", "Ag", "Ag", "Ag", "Ag", "Ag", "Ag", "Ag", "Ag", "Ag", "Ag", "Ag", "Ag", "Ag", "Ag", "Ag", "Ag", "Ag", "Ag", "Ag", "Ag", "Ag", "Ag", "Ag", "Ag", "Ag", "Ag", "Ag", "Ag", "Ag", "Ag", "Ag", "Ag", "Ag", "Ag", "Ag", "Ag", "Ag"], "positions_angstrom": [[-3.346, 2.138, 5.5], [-10.632, 2.138, 5.5], [-6.988, 0.359, 5.5], [-14.273, 0.359, 5.5], [-4.463, 4.532, 6.363], [-11.749, 4.532, 6.363], [-0.82, 2.958, 6.362], [-8.106, 2.958, 6.362], [-6.268, 3.677, 5.989], [-13.554, 3.677, 5.989], [-2.626, 3.813, 5.989], [-9.911, 3.813, 5.989], [-0.141, 1.249, 7.144], [-7.427, 1.249, 7.144], [-3.784, 1.248, 7.144], [-11.07, 1.248, 7.144], [-1.968, 0.386, 7.074], [-9.254, 0.386, 7.074], [-5.611, 2.11, 7.074], [-12.897, 2.11, 7.074], [-3.015, 2.918, 7.968], [-10.301, 2.918, 7.968], [-6.658, 4.572, 7.967], [-13.944, 4.572, 7.967], [-0.512, 2.115, 8.883], [-7.798, 2.115, 8.883], [-4.155, 0.382, 8.883], [-11.441, 0.382, 8.883], [-1.57, 4.615, 9.702], [-8.856, 4.615, 9.702], [-5.213, 2.876, 9.702], [-12.499, 2.876, 9.702], [-7.048, 3.746, 9.756], [-14.334, 3.746, 9.756], [-3.406, 3.746, 9.756], [-10.691, 3.746, 9.756], [-0.896, 1.242, 10.65], [-8.188, 1.233, 10.647], [-4.543, 1.26, 10.649], [-11.83, 1.264, 10.647], [-6.37, 0.371, 10.698], [-13.653, 0.373, 10.692], [-2.723, 2.128, 10.705], [-10.013, 2.123, 10.691], [-3.791, 4.628, 11.531], [-11.075, 4.632, 11.526], [-0.135, 2.868, 11.543], [-7.438, 2.859, 11.526], [-5.003, 2.123, 12.401], [-12.298, 2.14, 12.399], [-1.332, 0.373, 12.408], [-8.65, 0.357, 12.395], [-6.05, 4.632, 13.285], [-13.318, 4.684, 13.334], [-2.384, 2.876, 13.286], [-9.693, 2.813, 13.279], [-4.234, 3.756, 13.284], [-11.512, 3.77, 13.257], [-0.56, 3.741, 13.301], [-7.883, 3.72, 13.266], [-5.414, 1.218, 14.295], [-12.63, 1.272, 14.296], [-1.748, 1.296, 14.26], [-9.024, 1.238, 14.298], [-3.571, 0.441, 14.125], [-10.84, 0.375, 14.231], [-7.233, 2.093, 14.201], [-14.482, 2.119, 14.274], [-1.04, 4.684, 14.938], [-8.329, 4.575, 14.934], [-4.706, 2.85, 14.93], [-11.833, 2.871, 14.928], [-7.271, 8.377, 17.002], [-6.062, 5.871, 16.621], [-10.329, 8.842, 16.908], [-9.093, 6.351, 16.851], [-13.546, 8.663, 16.822], [-11.969, 6.097, 16.987], [-16.359, 8.543, 17.147], [-14.827, 6.184, 17.083], [-19.092, 8.61, 17.334], [-17.731, 6.071, 16.884], [-7.511, 5.364, 19.152], [-6.072, 7.839, 19.458], [-10.404, 5.403, 19.343], [-8.973, 7.884, 19.325], [-13.318, 5.342, 19.364], [-11.868, 7.889, 19.23], [-16.255, 5.342, 19.368], [-14.751, 7.858, 19.394], [-19.203, 5.417, 19.376], [-17.669, 7.794, 19.477], [-7.496, 7.041, 21.699], [-6.038, 4.544, 21.699], [-10.41, 7.041, 21.699], [-8.953, 4.544, 21.699], [-13.324, 7.041, 21.699], [-11.867, 4.544, 21.699], [-16.238, 7.041, 21.699], [-14.781, 4.544, 21.699], [-19.153, 7.041, 21.699], [-17.696, 4.544, 21.699], [-7.496, 8.706, 24.052], [-6.038, 6.208, 24.052], [-10.41, 8.706, 24.052], [-8.953, 6.208, 24.052], [-13.324, 8.706, 24.052], [-11.867, 6.208, 24.052], [-16.238, 8.706, 24.052], [-14.781, 6.208, 24.052], [-19.153, 8.706, 24.052], [-17.695, 6.208, 24.052]]}, "run_times": ["search of a film's placings with PET-MAD (112 atoms): 57 s on 16 vCPUs (AMD EPYC).", "r²SCAN+rVV10 relaxation of a slab, 5 runs (40 to 112 atoms): 55 to 307 s each on 16 vCPUs (AMD EPYC, Intel Xeon)."]}